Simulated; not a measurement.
{"series": "on bare Si(100), with buckled dimers (p(2×2)): MEt₃ dissociates at its bond to Et", "what_changes": "the central atom M", "about": "These values are gathered from the members' own records, and the series may have further members that aren't given here. A pair of members is compared in the methods that have both. The methods disagree on it if two put it in opposite orders, each by more than any stated margin, and it's otherwise too close to tell if one is within that margin. Signs are counted likewise. A percentage is null where the mean size is within the margin. Agreement between methods doesn't show that they're right.", "quantities": [{"quantity": "the adsorption energy, in eV", "methods_and_checks": ["Plane-wave PAW DFT on slabs in VASP 6.6.1, with no zero-point terms. A learned potential proposed the structures, r²SCAN+rVV10 converged them, and any other method is a single point on those. This sort of step missed our check against measurements. Against 2 measured activation energies of water's and methanol's sticking on Si(001), with zero-point terms added, r²SCAN+rVV10 was off by 0.45 eV on average (123% of their mean size), and too low in each. On the same structures the error was 0.27 eV (74%) in HSE06-D3(BJ), 0.33 eV (92%) in rev-vdW-DF2, 0.15 eV (40%) in RPBE. An apparent activation energy of sticking is only a rough measure of the saddle's energy from the gas. No precursor was checked. These checks, and any counts of repeated searches, are from calculations in our DFT code, another code. On our DFT code's structures for 81 cases, VASP's barriers and energies differed from that code's by a mean 0.016 eV in r²SCAN+rVV10 (1.4% of their mean size), by 0.009 eV or less in HSE06-D3(BJ) and RPBE (under 1%), and by 0.031 eV in rev-vdW-DF2 (3%). In the 38 quickest of 64 cases that were repeated whole, r²SCAN+rVV10's values differed by a median 0.013 eV (1%). But three of those searches ended with another path or site, and had values up to fourfold, or 1.5 eV, apart. RPBE has no dispersion term, so can put a state that dispersion binds, as it does a large adsorbed molecule, far too high. The methods' agreement is therefore also counted without it."], "members": [{"member": "Al (monomer)", "r²SCAN+rVV10": -1.46, "HSE06-D3(BJ)": -1.52, "rev-vdW-DF2": -1.4, "RPBE": -0.12}, {"member": "Ga", "r²SCAN+rVV10": -1.35, "HSE06-D3(BJ)": -1.4, "rev-vdW-DF2": -1.29, "RPBE": 0.04}], "agreement": {"margin": 0.03, "all methods but RPBE": {"on_each_member's_sign": {"agree": 2, "disagree": 0}, "on_each_pair's_order": {"agree": 1, "disagree": 0}}, "all methods": {"on_each_member's_sign": {"agree": 1, "disagree": 1}, "on_each_pair's_order": {"agree": 1, "disagree": 0}}, "HSE06-D3(BJ) against r²SCAN+rVV10": {"on_each_member's_sign": {"agree": 2, "disagree": 0}, "on_each_pair's_order": {"agree": 1, "disagree": 0}, "mean_difference": -0.055, "mean_absolute_difference_as_percent_of_the_mean_size": 3.9, "mean_absolute_difference_in_changes_between_members_as_percent_of_their_mean_size": 9.1}, "rev-vdW-DF2 against r²SCAN+rVV10": {"on_each_member's_sign": {"agree": 2, "disagree": 0}, "on_each_pair's_order": {"agree": 1, "disagree": 0}, "mean_difference": 0.06, "mean_absolute_difference_as_percent_of_the_mean_size": 4.3, "mean_absolute_difference_in_changes_between_members_as_percent_of_their_mean_size": 0.0}, "RPBE against r²SCAN+rVV10": {"on_each_member's_sign": {"agree": 1, "disagree": 1}, "on_each_pair's_order": {"agree": 1, "disagree": 0}, "mean_difference": 1.36, "mean_absolute_difference_as_percent_of_the_mean_size": 97.2, "mean_absolute_difference_in_changes_between_members_as_percent_of_their_mean_size": 45.5}}}, {"quantity": "the reaction energy, in eV", "methods_and_checks": ["Plane-wave PAW DFT on slabs in VASP 6.6.1, with no zero-point terms. A learned potential proposed the structures, r²SCAN+rVV10 converged them, and any other method is a single point on those. This sort of step missed our check against measurements. Against 2 measured activation energies of water's and methanol's sticking on Si(001), with zero-point terms added, r²SCAN+rVV10 was off by 0.45 eV on average (123% of their mean size), and too low in each. On the same structures the error was 0.27 eV (74%) in HSE06-D3(BJ), 0.33 eV (92%) in rev-vdW-DF2, 0.15 eV (40%) in RPBE. An apparent activation energy of sticking is only a rough measure of the saddle's energy from the gas. No precursor was checked. These checks, and any counts of repeated searches, are from calculations in our DFT code, another code. On our DFT code's structures for 81 cases, VASP's barriers and energies differed from that code's by a mean 0.016 eV in r²SCAN+rVV10 (1.4% of their mean size), by 0.009 eV or less in HSE06-D3(BJ) and RPBE (under 1%), and by 0.031 eV in rev-vdW-DF2 (3%). In the 38 quickest of 64 cases that were repeated whole, r²SCAN+rVV10's values differed by a median 0.013 eV (1%). But three of those searches ended with another path or site, and had values up to fourfold, or 1.5 eV, apart. RPBE has no dispersion term, so can put a state that dispersion binds, as it does a large adsorbed molecule, far too high. The methods' agreement is therefore also counted without it."], "members": [{"member": "Al (monomer)", "r²SCAN+rVV10": -3.32, "HSE06-D3(BJ)": -3.41, "rev-vdW-DF2": -3.11, "RPBE": -1.71}, {"member": "Ga", "note": "In RPBE another of its products lies lower.", "r²SCAN+rVV10": -3.34, "HSE06-D3(BJ)": -3.37, "rev-vdW-DF2": -3.12, "RPBE": -1.71}], "agreement": {"margin": 0.03, "all methods but RPBE": {"on_each_member's_sign": {"agree": 2, "disagree": 0}, "on_each_pair's_order": {"agree": 0, "disagree": 0, "too_close_to_tell": 1}}, "all methods": {"on_each_member's_sign": {"agree": 2, "disagree": 0}, "on_each_pair's_order": {"agree": 0, "disagree": 0, "too_close_to_tell": 1}}, "HSE06-D3(BJ) against r²SCAN+rVV10": {"on_each_member's_sign": {"agree": 2, "disagree": 0}, "on_each_pair's_order": {"agree": 0, "disagree": 0, "too_close_to_tell": 1}, "mean_difference": -0.06, "mean_absolute_difference_as_percent_of_the_mean_size": 1.8, "mean_absolute_difference_in_changes_between_members_as_percent_of_their_mean_size": null}, "rev-vdW-DF2 against r²SCAN+rVV10": {"on_each_member's_sign": {"agree": 2, "disagree": 0}, "on_each_pair's_order": {"agree": 0, "disagree": 0, "too_close_to_tell": 1}, "mean_difference": 0.215, "mean_absolute_difference_as_percent_of_the_mean_size": 6.5, "mean_absolute_difference_in_changes_between_members_as_percent_of_their_mean_size": null}, "RPBE against r²SCAN+rVV10": {"on_each_member's_sign": {"agree": 2, "disagree": 0}, "on_each_pair's_order": {"agree": 0, "disagree": 0, "too_close_to_tell": 1}, "mean_difference": 1.62, "mean_absolute_difference_as_percent_of_the_mean_size": 48.6, "mean_absolute_difference_in_changes_between_members_as_percent_of_their_mean_size": null}}}]}